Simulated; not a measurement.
{"formula": "Sr8La3Ru3O21", "space_group": "P1", "property": "orbital make-up of the electronic states", "method": {"name": "r²SCAN, with Löwdin's projections of the states", "program": "our DFT code", "known_error": "In our tests on 61 crystals, our DFT code and VASP agreed within 0.05 eV on a centre and 1 point on a share nine times in ten, but another choice of orbitals often changes a share by 10 to 60% of itself, and typically moves a centre by 0.1 eV, or by 0.3 for an early metal's d and 0.7 for a metal's p."}, "notes": ["Our DFT code projects the states on free atoms' orbitals, made orthogonal by Löwdin's method, and our own script averages over energy, so counts and shares are approximate.", "A shell's centre is the mean energy of the middle 80% of its filled states, over all its element's atoms, and its marks are the means around their 10% and 90% points. Its count includes its share of the bonds, so a formally empty shell has one too.", "What a shell has below the lowest energy that is counted, as in the 2s bands of N, O and F, is left out, so its count can be short.", "Energies are from the valence-band top, and states are counted down to −12 eV. A shell may have gaps between its marks, so its centre is a mean and needn't be a level. Weight in a distant band can pull a mark far out, and the centre too.", "The shares of the highest filled and the lowest empty state are means over any states that are degenerate with them. Those within 0.3 eV can differ, since a flatter band nearby can outweigh that state.", "The rest of the states lies in shells that aren't named, such as most elements' outer s, or in no orbital, as between the atoms. Most metals' empty p shells aren't projected on, so their neighbours' counts and shares take in part of that weight.", "The empty d shell of Sr is projected on for the shares, and not for the counts.", "The d shells of Sr and La are wide enough to take in part of the neighbours' states, so their weight in the filled states can be too high.", "The f shell of La is empty in the free atom, so its count is mixed in from other states, and its weight in the filled states depends much on the projection.", "The remaining notes are on the crystal's structure and ground state.", "r²SCAN can choose the wrong magnetic order, or give one to a crystal that really has none."], "caution": "The crystal's structure or ground state is in some doubt; see the notes after the results.", "structure": {"cell": {"a": 5.739, "b": 6.909, "c": 14.63, "alpha": 98.82, "beta": 89.89, "gamma": 114.1}, "sites": [["Sr", "1a", 0, 0, 0], ["Sr", "1a", 0.0322, 0.1119, 0.7248], ["Sr", "1a", 0.0613, 0.148, 0.4852], ["Sr", "1a", 0.3425, 0.6656, 0.6638], ["Sr", "1a", 0.3854, 0.7955, 0.1373], ["Sr", "1a", 0.4681, 0.9284, 0.8782], ["Sr", "1a", 0.6909, 0.4309, 0.0599], ["Sr", "1a", 0.7926, 0.5665, 0.5145], ["La", "1a", 0.1398, 0.2924, 0.2547], ["La", "1a", 0.4106, 0.8265, 0.3926], ["La", "1a", 0.714, 0.4677, 0.805], ["Ru", "1a", 0.2059, 0.459, 0.9367], ["Ru", "1a", 0.5419, 0.1233, 0.6008], ["Ru", "1a", 0.8901, 0.7854, 0.2643], ["O", "1a", 0.0918, 0.6752, 0.9789], ["O", "1a", 0.182, 0.5293, 0.8106], ["O", "1a", 0.1875, 0.905, 0.5832], ["O", "1a", 0.1931, 0.4655, 0.4083], ["O", "1a", 0.2109, 0.3931, 0.0624], ["O", "1a", 0.2517, 0.9888, 0.2748], ["O", "1a", 0.3033, 0.2326, 0.8826], ["O", "1a", 0.4406, 0.3568, 0.6436], ["O", "1a", 0.452, 0.0606, 0.0446], ["O", "1a", 0.5204, 0.1796, 0.476], ["O", "1a", 0.5235, 0.6034, 0.2515], ["O", "1a", 0.5497, 0.0737, 0.7277], ["O", "1a", 0.5615, 0.6516, 0.9576], ["O", "1a", 0.6491, 0.8878, 0.551], ["O", "1a", 0.7753, 0.7876, 0.7803], ["O", "1a", 0.8064, 0.0268, 0.3207], ["O", "1a", 0.8563, 0.2537, 0.915], ["O", "1a", 0.8683, 0.8804, 0.1506], ["O", "1a", 0.9023, 0.3413, 0.6192], ["O", "1a", 0.9336, 0.7617, 0.3877], ["O", "1a", 0.9667, 0.5529, 0.2154]], "relaxed_in": "r²SCAN", "starting_structure": "a calculated one from the Alexandria database"}, "values": {"filled_shells": {"La 5d": {"electrons_per_atom": 1.2, "centre_eV": -2.63, "lower_mark_eV": -5.0, "upper_mark_eV": -1.1}, "La 4f": {"electrons_per_atom": 0.2, "centre_eV": -1.7, "lower_mark_eV": -3.7, "upper_mark_eV": -0.7}, "Ru 4d": {"electrons_per_atom": 5.5, "centre_eV": -4.52, "lower_mark_eV": -5.8, "upper_mark_eV": -0.3}, "O 2p": {"electrons_per_atom": 5.0, "centre_eV": -2.3, "lower_mark_eV": -4.9, "upper_mark_eV": -0.8}}, "shares_within_0.3_eV_of_the_valence_band_top_percent": {"O 2p": 56, "Ru 4d": 35, "Sr 4d": 3, "La 5d": 1, "the rest": 3}, "shares_within_0.3_eV_of_the_conduction_band_bottom_percent": {"O 2p": 59, "Ru 4d": 33, "Sr 4d": 3, "La 5d": 1, "the rest": 3}, "shares_of_the_highest_filled_state_percent": {"O 2p": 59, "Ru 4d": 32, "Sr 4d": 3, "La 5d": 2, "La 4f": 1, "the rest": 4}, "shares_of_the_lowest_empty_state_percent": {"O 2p": 53, "Ru 4d": 39, "Sr 4d": 3, "La 5d": 1, "La 4f": 1, "the rest": 3}}, "ground_state": {"method": "r²SCAN", "program": "our DFT code", "energy_above_hull_meV_per_atom": 33, "magnetic_order": "antiferromagnetic"}, "notes_on_the_results": {"notes": ["The remaining notes are on the crystal's structure and ground state.", "Without a U, the gap in r²SCAN of a compound with moments on an open d shell can be several times too narrow.", "The ground state leaves out spin–orbit coupling, which is strong on Ru, and can change or remove the moments, and with them the order and any gap."]}, "run_times": {"this_property": ["Our DFT code, r²SCAN single point with density of states, 2 runs (70 atoms, 45 k-points, 216-point k-mesh for the density of states, spin-polarised): 35 to 36 min each on 16 vCPUs (AMD EPYC).", "Of these, the runs added for the analysis of the shells (methods run: r²SCAN) used 9.5 vCPU-hours.", "Of these, the runs added for the analysis of the band edges (methods run: r²SCAN) used 9.3 vCPU-hours.", "A calculation may also rest on runs that weren't added for it."]}}